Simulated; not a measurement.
{"material": "amorphous Co₆₂Cr₂₀Si₁₈", "nominal_atomic_percent": {"Co": 62.0, "Cr": 20.0, "Si": 18.0}, "how_its_cells_were_made": "The learned potential PET-OMat-S 1.0 cooled 4 melts of about 100 atoms (starting temperature 1800 to 2100 K) at 19 to 69 K/ps, with its pressure corrected to DFT's, to 45% of their starting temperature, and then to 300 K in a few ps. VASP, in r²SCAN at one k-point, with collinear spin from a ferromagnetic start, then relaxed each glass's atoms and volume at 0 K. So fast a quench leaves more disorder than a real glass has, and the composition may really crystallise or unmix.", "cell": "Number 3 of 3. One cell's values scatter about the glass's.", "atoms_in_the_cell": {"Co": 62, "Cr": 20, "Si": 18}, "structure": {"method": "A learned potential's quench, relaxed in r²SCAN by VASP.", "cubic_cell_side_angstrom": 10.477, "positions_angstrom": {"Co": [[6.28, 9.78, 3.7], [7.21, 3.18, 0.03], [1.35, 0.2, 1.88], [1.05, 1.16, 10.18], [0.25, 8.0, 4.92], [2.54, 3.76, 5.17], [2.04, 6.1, 5.59], [4.36, 6.82, 8.11], [5.25, 4.52, 7.52], [9.4, 10.25, 8.87], [9.96, 3.21, 8.03], [3.04, 4.95, 7.42], [2.11, 7.33, 8.67], [3.85, 0.49, 2.88], [9.97, 5.16, 2.27], [1.92, 2.84, 7.81], [0.6, 3.25, 1.47], [10.08, 0.38, 4.1], [0.94, 5.27, 8.59], [9.43, 7.4, 1.16], [5.02, 0.47, 7.24], [1.19, 6.9, 2.94], [3.68, 8.09, 10.35], [9.87, 9.92, 0.57], [3.39, 1.15, 9.0], [3.84, 3.42, 9.27], [3.74, 5.52, 3.58], [8.97, 3.56, 5.87], [2.31, 8.4, 6.49], [5.23, 6.45, 1.36], [7.85, 8.82, 10.24], [6.86, 10.18, 5.93], [5.44, 1.29, 4.73], [4.95, 7.8, 3.43], [8.69, 9.17, 4.86], [6.72, 3.16, 4.04], [4.08, 2.54, 6.91], [4.63, 6.54, 5.78], [3.7, 9.18, 8.21], [6.67, 6.47, 7.6], [5.95, 7.61, 9.77], [0.21, 9.71, 6.55], [3.46, 4.3, 1.2], [5.82, 2.18, 8.83], [8.34, 4.75, 3.84], [2.48, 0.36, 6.95], [1.48, 9.62, 8.94], [7.01, 4.94, 5.89], [9.28, 5.61, 7.46], [3.1, 8.89, 2.35], [2.87, 2.04, 1.02], [8.91, 7.13, 3.36], [7.24, 10.4, 8.17], [8.02, 6.52, 9.54], [9.52, 2.24, 10.28], [9.77, 1.33, 2.03], [6.36, 1.39, 2.41], [5.8, 4.04, 1.93], [10.48, 5.44, 4.66], [9.48, 4.68, 10.08], [3.22, 5.69, 9.86], [8.97, 0.85, 6.5]], "Cr": [[10.18, 7.63, 9.33], [7.47, 0.78, 0.23], [1.33, 8.35, 0.69], [4.06, 2.95, 3.23], [0.76, 1.94, 5.67], [1.04, 5.77, 0.56], [1.68, 1.99, 3.31], [5.39, 10.18, 9.65], [1.84, 9.96, 4.39], [6.64, 7.77, 5.15], [6.72, 2.4, 6.49], [8.48, 8.27, 7.41], [8.21, 9.85, 2.36], [4.36, 9.43, 5.37], [7.67, 5.55, 1.27], [8.32, 3.22, 1.96], [6.22, 5.79, 3.65], [5.47, 9.46, 1.35], [5.73, 5.03, 9.9], [7.57, 4.25, 8.35]], "Si": [[3.03, 6.67, 1.66], [0.41, 7.18, 7.01], [8.67, 6.57, 5.55], [5.1, 2.12, 0.63], [1.76, 4.57, 3.02], [3.08, 10.25, 0.41], [7.0, 7.76, 2.22], [7.9, 1.15, 4.31], [5.83, 8.62, 7.4], [4.88, 4.19, 5.23], [2.92, 7.7, 4.33], [10.03, 3.09, 3.8], [0.03, 8.95, 2.76], [8.13, 1.92, 8.51], [1.62, 3.58, 9.98], [3.22, 1.4, 5.09], [0.73, 4.35, 6.52], [0.48, 1.09, 7.92]]}}, "density": {"method": "The volume that VASP's r²SCAN gave after the learned potential's quench.", "known_error": "Against 31 measured amorphous metals it was 3% high on average, and its root-mean-square error in a change was 9%.", "g_per_cm3": 7.51}}